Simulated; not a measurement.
{"formula": "Al0.25Hf0.75B2", "space_group": "P6/mmm", "property": "random alloy", "of": {"alloy": "Al1-xHfxB2", "x": 0.75}, "method": {"name": "r²SCAN on a special quasirandom cell of 60 atoms, at 0 K and without the entropy of mixing", "program": "The DFT code, and icet 4.0 for the arrangement", "known_error": "We have no test on such alloys, and in our tests on eight alloys of two metals, the mixing energy missed the measured or fitted one by 17 meV per atom on average, and by 48 in Cu–Au."}, "notes": ["Neither end member was found to have moments, and the cell was calculated without spin.", "The distances are means over each shared site's 12 nearest atoms.", "The formation energy is relative to fcc Al, hcp Hf and α-rhombohedral B."], "values": {"mixing_energy_meV_per_atom": 49.2, "interaction_parameter_eV_per_shared_site": 0.787, "formation_energy_eV_per_atom": -0.764, "density_g_per_cm3": 9.36, "volume_Å3_per_atom": 9.59, "volume_above_vegards_law_percent": 0.9, "mean_nearest_neighbour_distances_Å": {"Al–B": 2.48, "Hf–B": 2.5}}, "structure": {"cell": {"a": 3.092, "c": 3.475}, "sites": [[{"Al": 0.25, "Hf": 0.75}, "1a", 0, 0, 0], ["B", "2d", "1/3", "2/3", 0.5]], "relaxed_in": "r²SCAN", "starting_structure": "one between the relaxed AlB2 and HfB2, both begun in the structure of AlB2, which is a calculated one from the Materials Project"}, "ground_state": {"method": "r²SCAN", "program": "dft", "energy_above_hull_meV_per_atom": 54}, "notes_on_the_results": {"notes": ["Among measured and predicted phases the hull is of HfB2 (P6/mmm), Al23B50 (P-1) and Al, and lies 5 meV per atom below the end members in this structure, from which the mixing energy is taken.", "The mixing energy takes the end members on the cell's own k-points, and would be 49.0 meV per atom with them on their usual meshes. In our tests on small cells of metals, the k-points left errors of up to 4 meV per atom in the mixing energy.", "The structure is the supercell's average, in AlB2's symmetry, and the atoms lie up to 0.05 Å from its sites. A learned potential took the relaxation's first steps, and DFT finished it."]}, "run_times": {"this_property": ["r²SCAN single point, 3 runs (3 atoms): from 3 s (1,584 k-points, spin-polarised, light settings) to 5 s (448 k-points, spin-polarised) on 4 vCPUs (Intel Xeon), summing to 12 s.", "r²SCAN relaxation, 2 runs (3 atoms): 5 s (1,764 k-points, 5 steps) and 16 s (9,680 k-points, 7 steps) on 4 vCPUs.", "r²SCAN single point with band energies (3 atoms, 2,028 k-points, bands at 580 k-points): 11 s on 4 vCPUs (AMD EPYC 7R43).", "The learned potential PET-MAD, first guess at the structure, which DFT may not use (3 atoms): 10 s on 4 vCPUs (Intel Xeon).", "r²SCAN single point, 7 runs (3 atoms): from 2 s (1,210 k-points, light settings) to 39 s (3,600 k-points) on 4 vCPUs (AMD EPYC), summing to 84 s.", "r²SCAN single point (60 atoms, 180 k-points): 3.0 min on 16 vCPUs (AMD EPYC).", "r²SCAN relaxation, 4 runs (3 atoms): from 5 s (1,584 k-points, 6 steps) to 8 s (8,379 k-points, 5 steps) on 4 vCPUs (AMD EPYC), summing to 24 s.", "r²SCAN relaxation (60 atoms, 80 k-points, 5 steps): 2.0 min on 16 vCPUs (AMD EPYC).", "r²SCAN single point with band energies (3 atoms, 1,617 k-points, bands at 500 k-points): 9 s on 4 vCPUs (AMD EPYC).", "The learned potential PET-MAD, relaxations of the shaken end members, with the choice of their supercell (60 atoms): 34 s on 4 vCPUs (Intel Xeon).", "icet and the learned potential PET-MAD, search for a special quasirandom structure, and its relaxation to start DFT from (60 atoms): 34 s on 4 vCPUs (AMD EPYC).", "Together these used 95 vCPU-minutes.", "Its runs, timed or not, include those on its pure end members."]}}